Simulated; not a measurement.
{"formula": "HfNbAl6", "space_group": "P4/mmm", "property": "optical response and colour of a metal", "method": {"name": "r²SCAN", "program": "dft", "known_error": "In our tests on 21 metals, its reflectance near 633 nm missed the measured one by 4 percentage points in the median, but by 19 to 28 in copper, TiN and AuAl₂, and in an earlier test by 38 in VN."}, "notes": ["The spectrum is that of independent particles, without local fields or spin–orbit coupling. The free electrons' damping isn't calculated, but taken as 0.1 eV. The transitions between bands are smeared by 0.1 eV, and their lifetimes, which would smooth peaks and dips, are left out.", "A reflectance is a flat surface's at normal incidence, and the colour is that of its mirror reflection in daylight. They and ε are means over polarisations. The film is free-standing and has that mean ε, and the sunlight is AM1.5G. The sphere is far smaller than the wavelength, and a value for a range is a mean over photon energy.", "The lowest plasmon is taken as the first energy at which ε₁ rises through zero with an ε₂ under 2, or under 5 if that zero is sharp. The strongest peak of energy loss can lie far higher. Over 8 eV ε₁ often grazes zero, so the plasmon can be many eV wide, and another zero could have counted. Its energy hasn't been tested against measurement."], "values": {"unscreened_plasma_energy_of_free_electrons_eV": 3.0, "least_unscreened_plasma_energy_over_polarisations_eV": 2.56, "polarisation_of_plasmon_and_onset": "across c", "lowest_plasmon_eV": 17.17, "interband_onset_eV": null, "reflectance_percent": {"450 nm": 54, "550 nm": 51, "633 nm": 50, "650 nm": 51}, "permittivity_at_633_nm": {"ε1": 13, "ε2": 24}, "interband_ε2": {"0.5 eV": 33, "0.75 eV": 24, "1 eV": 19, "1.25 eV": 16, "1.5 eV": 21, "2 eV": 23, "3 eV": 26, "5 eV": 15}, "colour_CIELAB": {"L*": 77, "a*": -1, "b*": -3, "C*": 3}, "sunlight_absorbed_by_an_opaque_piece_percent": 48, "daylight_through_a_10_nm_film_percent": 18, "width_of_hyperbolic_range_eV": 0.0, "absorption_of_a_small_sphere_in_water_um2_per_um3": {"400 to 700 nm": 7.6, "700 to 1350 nm": 3.6}, "mean_interband_ε2_from_800_to_2500_nm": 21}, "structure": {"cell": {"a": 3.872, "c": 8.739}, "sites": [["Hf", "1a", 0, 0, 0], ["Nb", "1d", 0.5, 0.5, 0.5], ["Al", "1b", 0, 0, 0.5], ["Al", "1c", 0.5, 0.5, 0], ["Al", "4i", 0, 0.5, 0.2543]], "relaxed_in": "r²SCAN", "starting_structure": "a guess, made by putting other elements into a structure that a learned potential had relaxed, and scaling its cell"}, "ground_state": {"method": "r²SCAN", "program": "dft", "energy_above_hull_meV_per_atom": 13, "magnetic_order": "none"}, "notes_on_the_results": {"notes": ["The free electrons' plasma energy is 3.00 eV (3.2 across c and 2.6 along c). The plasmon is given for light polarised across c, where the crystal conducts best. That polarisation's ε₁ first rises through zero at 0.59 eV, but with an ε₂ of 28 that is too damped to count as a plasmon. The lowest zero that is sharp, or has little loss, is the plasmon at 17.17 eV.", "Up to 8 eV, the mean ε₂ of the transitions between bands has a local peak of 27 at 2.5 eV. For light polarised across c, the ε₂ of the transitions between bands is already over 1 at 0.3 eV, the lowest energy that is looked at, so no onset is given. A clear window, in which it stays under 1 just above the plasmon, is looked for only where the plasmon lies under 5 eV.", "At 633 nm, by axis, ε is 12 + 17i across c and 15 + 37i along c. Depending on the polarisation, it reflects 46% across c and 59% along c, a contrast of 13 points.", "The absorption of a small sphere of it in water has no strong, clear peak between 0.5 and 5 eV, but rises to 36 μm² per μm³ by 5 eV. The sphere's plasmon needs ε₁ near −3.5 and a small ε₂.", "From 3.09 eV to 3.59 eV, ε₁ is negative for one polarisation and positive for another, and that is the widest of several such stretches. But to count as hyperbolic it has to be larger in size than ε₂ in both, and no such range is 0.05 eV wide. Within that stretch it comes nearest at 3.30 eV, where ε is 4.0 + 26i across c and −3.3 + 22i along c."]}, "run_times": {"this_property": ["r²SCAN single point with independent-particle optics (8 atoms, 432 k-points, 79 bands, k·p interpolation between the k-points): 50 s on 4 vCPUs (AMD EPYC)."]}}